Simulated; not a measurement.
{"formula": "AgRu(SO4)2", "space_group": "C2/m", "property": "magnetic ground state among collinear orders", "method": {"name": "r²SCAN", "program": "dft", "known_error": "On insulators without a U in our tests, it told rightly whether a magnet has a net moment or is an antiferromagnet in 124 of 135, missed measured ordered moments by 0.4 μB on average, and gave an order to 9 of 22 that really have none. Its competing phases and elements may have used one too. Put on one zero, their energies agreed within 0.13 meV per atom in nine of ten, but about one magnetic run in fifty ended in another state."}, "notes": ["The moments are spins alone, and a site's is that within a sphere whose radius is about 0.4 of its atom's shortest bond. That holds only a third to three quarters of a 4d or 5d ion's spin."], "caution": "Some of these results are doubtful; see the notes after them.", "structure": {"cell": {"a": 8.05, "b": 5.175, "c": 7.312, "beta": 89.38}, "sites": [["Ag", "2a", 0, 0, 0], ["Ru", "2c", 0, 0, 0.5], ["S", "4i", 0.3619, 0, 0.2859], ["O", "4i", 0.252, 0, 0.4476], ["O", "4i", 0.2829, 0, 0.1099], ["O", "8j", 0.0248, 0.2666, 0.7026]], "relaxed_in": "r²SCAN", "starting_structure": "a calculated one, made by putting other elements into a structure from the Materials Project or the Crystallography Open Database and relaxing it with the learned potential PET-OMat"}, "values": {"magnetic_order": "antiferromagnetic", "kind_of_order_is_decided_in_this_method": true, "net_moment_μB_per_formula_unit": 0.0, "site_moments_μB": {"Ru": [0.62, -0.62]}, "list_of_orders": [{"order": "the ground state's order (spins opposed in half of the Ru–Ru pairs at 4.78 Å and none at 7.32 Å)", "energy_meV_per_magnetic_atom": -15.6}, {"order": "spins opposed in half of the Ru–Ru pairs at 4.78 Å and all at 7.32 Å", "energy_meV_per_magnetic_atom": -15.6}, {"order": "spins opposed in all of the Ru–Ru pairs at 4.78 Å and none at 7.32 Å", "energy_meV_per_magnetic_atom": -0.5}, {"order": "spins opposed in all of the Ru–Ru pairs at 4.78 Å and all at 7.32 Å", "energy_meV_per_magnetic_atom": -0.5}, {"order": "parallel spins", "energy_meV_per_magnetic_atom": 0}]}, "ground_state": {"method": "r²SCAN", "program": "dft", "energy_above_hull_meV_per_atom": 0}, "notes_on_the_results": {"notes": ["By their coarse meshes of k-points, the list's energies can be several meV off.", "Spins are opposed in half of the Ru–Ru pairs at 4.79 Å and in all at 5.18 Å. The spins form alternating (110) layers, 4.4 Å apart.", "This is the lowest state found from seven collinear starts. The list's distances and energies, per Ru, are from rougher runs with fewer k-points, on the structure relaxed from parallel spins. With the two compared states relaxed and with the full k-points, this state lies 15.8 meV per Ru below parallel spins. The list leaves out further states, from 0.0 up.", "Without a U, the gap in r²SCAN of a compound with moments on an open d shell can be several times too narrow.", "The ground state leaves out spin–orbit coupling, which is strong on Ru, and can change or remove the moments, and with them the order and any gap."]}}